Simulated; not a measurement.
{"formula": "Sc3O2S2", "space_group": "C2/m", "property": "relaxed structure and formation energy", "method": {"name": "r²SCAN", "program": "dft", "known_error": "On compounds other than oxides and halides in our tests, it missed measured formation enthalpies by 0.06 eV per atom and volumes by 1.6% on average. Its competing phases and elements may have used any of our builds. Put on one zero, their energies agreed within 0.13 meV per atom in nine of ten, but about one magnetic run in fifty ended in another state."}, "notes": ["A learned potential took the relaxation's first steps, and DFT finished it. No distortion of lower symmetry was looked for, except any that an order of spins or orbitals brings, so the crystal may be unstable against one.", "The hull is built from a list of measured and predicted phases of these elements, in the same method. Most of those were relaxed by a learned potential and then loosely by DFT, which in a few left the potential's cell as it was.", "In our tests the cohesive energies of 22 transition metals missed by 0.4 eV per atom on average, and a compound carries its elements' errors in proportion.", "The states at the Fermi level are averaged over about 0.1 eV.", "A label such as Sc1 counts that element's sites, in the structure's order.", "The formation energy is relative to hcp Sc (ferromagnetic in r²SCAN, unlike the real metal; the moments lower that metal by about 40 meV per Sc atom), O₂ molecules and orthorhombic S₈.", "Our list of phases has no other structure of this formula, so none was compared."], "values": {"formation_energy_eV_per_atom": -2.931, "energy_above_hull_meV_per_atom": 64, "cohesive_energy_eV_per_atom": 6.31, "band_gap_eV": 0.0, "states_at_fermi_level_per_eV_per_atom": 0.39, "unenhanced_sommerfeld_coefficient_mJ_per_K2_per_mol_of_atoms": 0.92, "density_g_per_cm3": 3.45, "volume_Å3_per_atom": 15.89, "magnetic_order": "none", "dimensions_of_bonding": 3, "is_polar": false, "nearest_neighbours_Å": {"Sc–O": 2.07, "Sc–S": 2.59}, "neighbours": {"Sc1": "2 O at 2.14 Å (180° apart) and 4 S at 2.59 Å [ScO₂S₄ octahedron, angles 85 to 95°]", "Sc2": "3 O (1 at 2.07 and 2 at 2.15 Å) and 3 S (2 at 2.60 and 1 at 2.64 Å) [ScO₃S₃ octahedron, angles 83 to 109°]", "O": "4 Sc (1 at 2.07, 1 at 2.14 and 2 at 2.15 Å)", "S": "5 Sc (2 at 2.59, 2 at 2.60 and 1 at 2.64 Å)"}, "shortest_distances_of_other_pairs_Å": {"Sc–Sc": 3.16}, "lowest_mixture_of_other_formulas": [{"formula": "Sc5S6", "space_group": "C2/m", "share_of_atoms": 0.524, "formation_energy_eV_per_atom": -2.213, "structure_is_from": "Alexandria"}, {"formula": "Sc2O3", "space_group": "Ia-3", "share_of_atoms": 0.476, "formation_energy_eV_per_atom": -3.857, "structure_is_from": "the Materials Project"}], "energy_above_that_mixture_meV_per_atom": 64}, "structure": {"cell": {"a": 11.883, "b": 3.492, "c": 5.854, "beta": 113.66}, "sites": [["Sc", "2a", 0, 0, 0], ["Sc", "4i", 0.2366, 0, 0.7127], ["O", "4i", 0.1674, 0, 0.3267], ["S", "4i", 0.3977, 0, 0.1819]], "relaxed_in": "r²SCAN", "before_relaxation": {"source": "a calculated one from the Alexandria database", "space_group": "C2/m", "cell": {"a": 11.917, "b": 3.51, "c": 5.88, "beta": 113.28}, "sites": [["Sc", "2a", 0, 0, 0], ["Sc", "4i", 0.2383, 0, 0.715], ["O", "4i", 0.1666, 0, 0.3275], ["S", "4i", 0.3975, 0, 0.1815]]}}, "notes_on_the_results": {"notes": ["Through its 2 O and 4 S, Sc1 shares edges with 8 Sc, and corners with 6 Sc (Sc–O/S–Sc 143 to 170°). Through its 3 O and 3 S, Sc2 shares edges with 9 Sc, and corners with 3 Sc (Sc–O/S–Sc 143 to 170°).", "No lower state came from starting with parallel or opposed spins."]}, "run_times": {"relaxation_and_ground_state": ["The learned potential PET-MAD, first guess at the structure, which DFT may not use (7 atoms): 15 s on 4 vCPUs (AMD EPYC).", "r²SCAN single point, 7 runs (7 atoms): from 8 s (300 k-points, light settings) to 16 s (800 k-points) on 4 vCPUs (AMD EPYC), summing to 86 s.", "r²SCAN single point, 4 runs (14 atoms, spin-polarised, light settings): from 9 s (150 k-points) to 13 s (180 k-points) on 16 vCPUs (AMD EPYC), summing to 42 s.", "r²SCAN relaxation (7 atoms, 384 k-points, 7 steps): 12 s on 16 vCPUs (AMD EPYC).", "r²SCAN single point with band energies (7 atoms, 432 k-points, bands at 540 k-points): 8 s on 16 vCPUs (AMD EPYC).", "Together these used 23 vCPU-minutes."]}}